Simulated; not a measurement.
{"formula": "CaGa5", "space_group": "Immm", "property": "electric field gradients and quadrupole couplings", "method": {"name": "r²SCAN", "program": "dft", "known_error": "In our tests on 74 crystals, 83 quadrupole couplings of various elements lay typically 10% from the measured ones, and within 25% four times in five, though small ones can be far off."}, "notes": ["The gradients are for atoms at rest. Vzz is the tensor's principal value of largest size. A coupling is the size of eQVzz/h, for the isotope's tabulated quadrupole moment Q (Stone, IAEA, INDC(NDS)-0833, 2021). A site's number counts its element's sites in the structure's order."], "caution": "Some of these results are doubtful; see the notes after them.", "structure": {"cell": {"a": 4.17, "b": 6.975, "c": 8.176}, "sites": [["Ca", "2a", 0, 0, 0], ["Ga", "2d", 0.5, 0, 0.5], ["Ga", "8l", 0, 0.1951, 0.338]], "relaxed_in": "r²SCAN", "starting_structure": "a calculated one from the Alexandria database"}, "values": {"sites": {"Ca": {"Vzz_1e21_V_per_m2": -0.87, "asymmetry": 0.81, "isotope": "43Ca", "quadrupole_coupling_size_MHz": 0.856, "highest_NQR_line_MHz": 0.17}, "Ga1": {"Vzz_1e21_V_per_m2": 5.75, "asymmetry": 0.63, "Vzz_axis": "along c", "isotope": "69Ga", "quadrupole_coupling_size_MHz": 23.8, "highest_NQR_line_MHz": 12.7}, "Ga2": {"Vzz_1e21_V_per_m2": 2.51, "asymmetry": 1.0, "isotope": "69Ga", "quadrupole_coupling_size_MHz": 10.4, "highest_NQR_line_MHz": 5.99}}}, "ground_state": {"method": "r²SCAN", "program": "dft", "energy_above_hull_meV_per_atom": 95, "magnetic_order": "none"}, "notes_on_the_results": {"notes": ["By Löwdin's projections, Ga1's p orbital along the axis of Vzz holds 0.47 electrons, and the two across it 0.60 each on average; Ga2's p orbital along the axis of Vzz holds 0.64 electrons, and the two across it 0.74 each on average. These counts move charge from anions to cations, so they compare only between sites with like neighbours, and to about 0.03 electron. In our tests an imbalance of under 0.2 electron followed the gradient poorly.", "At Ca, a coarser mesh of k-points may change the gradient by up to a quarter, or by 0.04 × 10²¹ V/m² where it is small.", "Where the asymmetry is near 1, Vzz's sign and axis say little.", "The remaining notes are on the crystal's structure and ground state.", "Another structure of this formula, one built by analogy with a form of YbGa₅, in space group I4/mmm, lies 85 meV per atom below the crystal."]}, "run_times": {"this_property": ["r²SCAN single point with electric field gradients, 2 runs (6 atoms): 9 s (1,728 k-points) and 12 s (3,200 k-points) on 16 vCPUs (Intel Xeon).", "r²SCAN single point (6 atoms, 720 k-points): 22 s on 4 vCPUs (Intel Xeon).", "Together these used 7.1 vCPU-minutes."]}}